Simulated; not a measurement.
{"series": "Guests making the same hops into vacancies of amorphous Ni₅₅W₄₅: hop 2, between sites of W", "what_changes": "the guest", "about": "These values are gathered from the members' own records, and the series may have further members that aren't given here. A pair of members is compared in the methods that have both. The methods disagree on it if two put it in opposite orders, each by more than any stated margin, and it's otherwise too close to tell if one is within that margin. Signs are counted likewise. A percentage is null where the mean size is within the margin. Agreement between methods doesn't show that they're right.", "quantities": [{"quantity": "the energy of putting the guest on that site, against both elements, in eV", "methods_and_checks": ["Plane-wave PAW DFT, on paths that a learned potential proposed, in cells of 100 to 120 atoms that learned potentials quenched. The other methods are single points on them, and PBEsol's and RPBE's are scaled to their own volumes. This missed its check. In 14 cases in glasses of metals alone, changes between guests in the main method's mean activation over the host's own atom were set against those in measured activation energies of diffusion (Hahn et al., 1987; Dörner and Mehrer, 1991; Sharma et al., 1994; Faupel et al., 2003). They were off by a mean of 0.28 eV, or 99% of their measured size, and 3 of the 6 over 0.3 eV had the right sign. No barrier, binding, substitution energy or vacancy's energy was checked by itself. Sites differ, and one guest's barriers in one host scatter by a median 60% of their mean."], "members": [{"member": "Li", "r²SCAN": 1.02, "PBEsol": 1.02, "RPBE": 0.91}, {"member": "Be", "r²SCAN": 0.19, "PBEsol": 0.19, "RPBE": 0.15}, {"member": "B", "r²SCAN": 0.92, "PBEsol": 0.86, "RPBE": 0.9}, {"member": "Na", "r²SCAN": 2.65, "PBEsol": 2.81, "RPBE": 2.64}, {"member": "Al", "r²SCAN": -0.61, "PBEsol": -0.55, "RPBE": -0.54}, {"member": "Si", "r²SCAN": -0.79, "PBEsol": -0.95, "RPBE": -0.72}, {"member": "K", "r²SCAN": 5.05, "PBEsol": 4.99, "RPBE": 5.07}, {"member": "Ti", "r²SCAN": -0.79, "PBEsol": -0.76, "RPBE": -0.74}, {"member": "V", "r²SCAN": -0.34, "PBEsol": -0.26, "RPBE": -0.29}, {"member": "Cr"}, {"member": "Mn"}, {"member": "Fe"}, {"member": "Co"}, {"member": "Ni", "r²SCAN": 0.36, "PBEsol": 0.25, "RPBE": 0.26}, {"member": "Cu", "r²SCAN": 0.7, "PBEsol": 0.67, "RPBE": 0.67}, {"member": "Zn", "r²SCAN": 0.35, "PBEsol": 0.35, "RPBE": 0.41}, {"member": "Ga", "r²SCAN": -0.21, "PBEsol": -0.24, "RPBE": -0.1}, {"member": "Ge", "r²SCAN": -0.09, "PBEsol": -0.28, "RPBE": -0.05}, {"member": "Y", "r²SCAN": 0.39, "PBEsol": 0.31, "RPBE": 0.28}, {"member": "Zr", "r²SCAN": -0.69, "PBEsol": -0.69, "RPBE": -0.69}, {"member": "Nb", "r²SCAN": -0.55, "PBEsol": -0.5, "RPBE": -0.51}, {"member": "Mo", "r²SCAN": -0.1, "PBEsol": -0.07, "RPBE": -0.09}, {"member": "Ru", "r²SCAN": 0.08, "PBEsol": 0.12, "RPBE": 0.08}, {"member": "Rh", "r²SCAN": -0.05, "PBEsol": -0.06, "RPBE": -0.07}, {"member": "Pd", "r²SCAN": 0.35, "PBEsol": 0.22, "RPBE": 0.28}, {"member": "Ag", "r²SCAN": 1.53, "PBEsol": 1.37, "RPBE": 1.45}, {"member": "In", "r²SCAN": 0.82, "PBEsol": 0.84, "RPBE": 1.0}, {"member": "Sn", "r²SCAN": 0.53, "PBEsol": 0.49, "RPBE": 0.63}, {"member": "Sb", "r²SCAN": 0.7, "PBEsol": 0.53, "RPBE": 0.75}, {"member": "La", "r²SCAN": 1.5, "PBEsol": 1.29, "RPBE": 1.29}, {"member": "Hf", "r²SCAN": -0.77, "PBEsol": -0.74, "RPBE": -0.73}, {"member": "Ta", "r²SCAN": -0.62, "PBEsol": -0.56, "RPBE": -0.57}, {"member": "Re", "r²SCAN": -0.12, "PBEsol": -0.02, "RPBE": -0.05}, {"member": "Ir", "r²SCAN": -0.31, "PBEsol": -0.26, "RPBE": -0.28}, {"member": "Pt", "r²SCAN": -0.3, "PBEsol": -0.32, "RPBE": -0.29}, {"member": "Au", "r²SCAN": 0.81, "PBEsol": 0.67, "RPBE": 0.78}, {"member": "Bi", "r²SCAN": 2.11, "PBEsol": 1.85, "RPBE": 2.03}]}, {"quantity": "the guest's binding to the vacancy, positive where they attract, in eV", "methods_and_checks": ["Plane-wave PAW DFT, on paths that a learned potential proposed, in cells of 100 to 120 atoms that learned potentials quenched. The other methods are single points on them, and PBEsol's and RPBE's are scaled to their own volumes. This missed its check. In 14 cases in glasses of metals alone, changes between guests in the main method's mean activation over the host's own atom were set against those in measured activation energies of diffusion (Hahn et al., 1987; Dörner and Mehrer, 1991; Sharma et al., 1994; Faupel et al., 2003). They were off by a mean of 0.28 eV, or 99% of their measured size, and 3 of the 6 over 0.3 eV had the right sign. No barrier, binding, substitution energy or vacancy's energy was checked by itself. Sites differ, and one guest's barriers in one host scatter by a median 60% of their mean."], "members": [{"member": "Li", "r²SCAN": 0.08, "PBEsol": 0.01, "RPBE": 0.11}, {"member": "Be", "note": "The vacancy didn't stay open beside this guest."}, {"member": "B", "note": "The vacancy didn't stay open beside this guest."}, {"member": "Na", "r²SCAN": 0.64, "PBEsol": 0.55, "RPBE": 0.6}, {"member": "Al", "note": "The vacancy didn't stay open beside this guest."}, {"member": "Si", "note": "The vacancy didn't stay open beside this guest."}, {"member": "K", "note": "The guest's places with and without the vacancy are 1.0 Å apart, so the difference between two sites might count as binding."}, {"member": "Ti", "r²SCAN": 0.07, "PBEsol": 0.03, "RPBE": 0.07}, {"member": "V", "note": "The vacancy didn't stay open beside this guest."}, {"member": "Cr"}, {"member": "Mn"}, {"member": "Fe"}, {"member": "Co"}, {"member": "Ni", "note": "The vacancy didn't stay open beside this guest."}, {"member": "Cu", "note": "The vacancy didn't stay open beside this guest."}, {"member": "Zn", "r²SCAN": 0.03, "PBEsol": -0.04, "RPBE": 0.05}, {"member": "Ga", "r²SCAN": 0.06, "PBEsol": -0.01, "RPBE": 0.03}, {"member": "Ge", "note": "The guest's places with and without the vacancy are 1.2 Å apart, so the difference between two sites might count as binding."}, {"member": "Y", "r²SCAN": 0.98, "PBEsol": 0.81, "RPBE": 0.83}, {"member": "Zr", "note": "Its record lists a doubt.", "r²SCAN": 0.45, "PBEsol": 0.35, "RPBE": 0.37}, {"member": "Nb", "r²SCAN": 0.14, "PBEsol": 0.08, "RPBE": 0.09}, {"member": "Mo", "r²SCAN": 0.02, "PBEsol": 0.0, "RPBE": 0.01}, {"member": "Ru", "r²SCAN": 0.06, "PBEsol": 0.01, "RPBE": 0.06}, {"member": "Rh", "r²SCAN": 0.12, "PBEsol": 0.06, "RPBE": 0.11}, {"member": "Pd", "r²SCAN": 0.2, "PBEsol": 0.12, "RPBE": 0.17}, {"member": "Ag", "r²SCAN": 0.36, "PBEsol": 0.26, "RPBE": 0.32}, {"member": "In", "note": "Its record lists a doubt.", "r²SCAN": 0.7, "PBEsol": 0.59, "RPBE": 0.64}, {"member": "Sn", "r²SCAN": 0.69, "PBEsol": 0.6, "RPBE": 0.62}, {"member": "Sb", "note": "The guest's places with and without the vacancy are 1.1 Å apart, so the difference between two sites might count as binding."}, {"member": "La", "note": "The guest's places with and without the vacancy are 1.0 Å apart, so the difference between two sites might count as binding."}, {"member": "Hf", "r²SCAN": 0.4, "PBEsol": 0.33, "RPBE": 0.34}, {"member": "Ta", "r²SCAN": 0.12, "PBEsol": 0.08, "RPBE": 0.08}, {"member": "Re", "r²SCAN": -0.02, "PBEsol": -0.01, "RPBE": 0.0}, {"member": "Ir", "r²SCAN": 0.08, "PBEsol": 0.03, "RPBE": 0.06}, {"member": "Pt", "r²SCAN": 0.21, "PBEsol": 0.12, "RPBE": 0.15}, {"member": "Au", "r²SCAN": 0.36, "PBEsol": 0.26, "RPBE": 0.31}, {"member": "Bi", "r²SCAN": 1.17, "PBEsol": 1.05, "RPBE": 1.04}], "agreement": {"margin": 0.05, "all methods": {"on_each_member's_sign": {"agree": 14, "disagree": 0, "too_close_to_tell": 8}, "on_each_pair's_order": {"agree": 170, "disagree": 0, "too_close_to_tell": 61}}, "PBEsol against r²SCAN": {"on_each_member's_sign": {"agree": 14, "disagree": 0, "too_close_to_tell": 8}, "on_each_pair's_order": {"agree": 179, "disagree": 0, "too_close_to_tell": 52}, "mean_difference": -0.0745, "mean_absolute_difference_as_percent_of_the_mean_size": 23.9, "mean_absolute_difference_in_changes_between_members_as_percent_of_their_mean_size": 11.7}, "RPBE against r²SCAN": {"on_each_member's_sign": {"agree": 18, "disagree": 0, "too_close_to_tell": 4}, "on_each_pair's_order": {"agree": 179, "disagree": 0, "too_close_to_tell": 52}, "mean_difference": -0.0391, "mean_absolute_difference_as_percent_of_the_mean_size": 14.4, "mean_absolute_difference_in_changes_between_members_as_percent_of_their_mean_size": 14.0}}}, {"quantity": "the hop's barrier, in eV", "methods_and_checks": ["Plane-wave PAW DFT, on paths that a learned potential proposed, in cells of 100 to 120 atoms that learned potentials quenched. The other methods are single points on them, and PBEsol's and RPBE's are scaled to their own volumes. This missed its check. In 14 cases in glasses of metals alone, changes between guests in the main method's mean activation over the host's own atom were set against those in measured activation energies of diffusion (Hahn et al., 1987; Dörner and Mehrer, 1991; Sharma et al., 1994; Faupel et al., 2003). They were off by a mean of 0.28 eV, or 99% of their measured size, and 3 of the 6 over 0.3 eV had the right sign. No barrier, binding, substitution energy or vacancy's energy was checked by itself. Sites differ, and one guest's barriers in one host scatter by a median 60% of their mean."], "members": [{"member": "Li", "r²SCAN": 0.16, "PBEsol": 0.19, "RPBE": 0.19}, {"member": "Be", "note": "Beside this guest, a host atom (Ni) moved into the vacancy, so the guest doesn't make this hop."}, {"member": "B", "note": "Beside this guest, a host atom (Ni) moved into the vacancy, so the guest doesn't make this hop."}, {"member": "Na", "note": "From both sites the guest relaxed to within 1 Å of one place, so it makes no hop between them."}, {"member": "Al", "note": "Beside this guest, a host atom (Ni) moved into the vacancy, so the guest doesn't make this hop."}, {"member": "Si", "note": "Beside this guest, a host atom (Ni) moved into the vacancy, so the guest doesn't make this hop."}, {"member": "K", "note": "From both sites the guest relaxed to within 1 Å of one place, so it makes no hop between them."}, {"member": "Ti", "r²SCAN": 0.31, "PBEsol": 0.33, "RPBE": 0.34}, {"member": "V", "note": "Beside this guest, a host atom (Ni) moved into the vacancy, so the guest doesn't make this hop."}, {"member": "Cr"}, {"member": "Mn"}, {"member": "Fe"}, {"member": "Co"}, {"member": "Ni", "note": "Beside this guest, a host atom (Ni) moved into the vacancy, so the guest doesn't make this hop."}, {"member": "Cu", "note": "Beside this guest, a host atom (Ni) moved into the vacancy, so the guest doesn't make this hop."}, {"member": "Zn", "r²SCAN": 0.12, "PBEsol": 0.13, "RPBE": 0.07}, {"member": "Ga", "note": "The guest hardly rests at its start, as its path rises by under 0.05 eV, on the band or in the single points."}, {"member": "Ge", "note": "Its record lists a doubt.", "r²SCAN": 0.1, "PBEsol": 0.12, "RPBE": 0.08}, {"member": "Y", "note": "From both sites the guest relaxed to within 1 Å of one place, so it makes no hop between them."}, {"member": "Zr", "note": "Its record lists a doubt.", "r²SCAN": 0.38, "PBEsol": 0.37, "RPBE": 0.4}, {"member": "Nb", "r²SCAN": 0.66, "PBEsol": 0.64, "RPBE": 0.62}, {"member": "Mo", "r²SCAN": 0.93, "PBEsol": 0.9, "RPBE": 0.87}, {"member": "Ru", "r²SCAN": 0.8, "PBEsol": 0.8, "RPBE": 0.77}, {"member": "Rh", "r²SCAN": 0.58, "PBEsol": 0.61, "RPBE": 0.55}, {"member": "Pd", "r²SCAN": 0.41, "PBEsol": 0.44, "RPBE": 0.37}, {"member": "Ag", "r²SCAN": 0.3, "PBEsol": 0.31, "RPBE": 0.24}, {"member": "In", "note": "Its record lists a doubt.", "r²SCAN": 0.17, "PBEsol": 0.19, "RPBE": 0.16}, {"member": "Sn", "r²SCAN": 0.2, "PBEsol": 0.19, "RPBE": 0.16}, {"member": "Sb", "r²SCAN": 0.28, "PBEsol": 0.28, "RPBE": 0.24}, {"member": "La", "note": "From both sites the guest relaxed to within 1 Å of one place, so it makes no hop between them."}, {"member": "Hf", "r²SCAN": 0.38, "PBEsol": 0.37, "RPBE": 0.39}, {"member": "Ta", "r²SCAN": 0.65, "PBEsol": 0.63, "RPBE": 0.61}, {"member": "W", "r²SCAN": 0.96, "PBEsol": 0.93, "RPBE": 0.91}, {"member": "Re", "r²SCAN": 1.07, "PBEsol": 1.05, "RPBE": 1.03}, {"member": "Ir", "r²SCAN": 0.71, "PBEsol": 0.73, "RPBE": 0.67}, {"member": "Pt", "r²SCAN": 0.5, "PBEsol": 0.54, "RPBE": 0.44}, {"member": "Au", "r²SCAN": 0.35, "PBEsol": 0.37, "RPBE": 0.27}, {"member": "Bi", "note": "From both sites the guest relaxed to within 1 Å of one place, so it makes no hop between them."}], "agreement": {"margin": 0.05, "all methods": {"on_each_member's_sign": {"agree": 21, "disagree": 0}, "on_each_pair's_order": {"agree": 181, "disagree": 0, "too_close_to_tell": 29}}, "PBEsol against r²SCAN": {"on_each_member's_sign": {"agree": 21, "disagree": 0}, "on_each_pair's_order": {"agree": 187, "disagree": 0, "too_close_to_tell": 23}, "mean_difference": 0.00476, "mean_absolute_difference_as_percent_of_the_mean_size": 4.0, "mean_absolute_difference_in_changes_between_members_as_percent_of_their_mean_size": 7.5}, "RPBE against r²SCAN": {"on_each_member's_sign": {"agree": 21, "disagree": 0}, "on_each_pair's_order": {"agree": 184, "disagree": 0, "too_close_to_tell": 26}, "mean_difference": -0.0305, "mean_absolute_difference_as_percent_of_the_mean_size": 8.2, "mean_absolute_difference_in_changes_between_members_as_percent_of_their_mean_size": 9.9}}}, {"quantity": "the energy of forming the vacancy beside the guest and making the hop, over that for the host's own atom, in eV", "methods_and_checks": ["Plane-wave PAW DFT, on paths that a learned potential proposed, in cells of 100 to 120 atoms that learned potentials quenched. The other methods are single points on them, and PBEsol's and RPBE's are scaled to their own volumes. This missed its check. In 14 cases in glasses of metals alone, changes between guests in the main method's mean activation over the host's own atom were set against those in measured activation energies of diffusion (Hahn et al., 1987; Dörner and Mehrer, 1991; Sharma et al., 1994; Faupel et al., 2003). They were off by a mean of 0.28 eV, or 99% of their measured size, and 3 of the 6 over 0.3 eV had the right sign. No barrier, binding, substitution energy or vacancy's energy was checked by itself. Sites differ, and one guest's barriers in one host scatter by a median 60% of their mean."], "members": [{"member": "Li", "r²SCAN": -0.88, "PBEsol": -0.75, "RPBE": -0.82}, {"member": "Be", "note": "Beside this guest, a host atom (Ni) moved into the vacancy, so the guest doesn't make this hop."}, {"member": "B", "note": "Beside this guest, a host atom (Ni) moved into the vacancy, so the guest doesn't make this hop."}, {"member": "Na", "note": "From both sites the guest relaxed to within 1 Å of one place, so it makes no hop between them."}, {"member": "Al", "note": "Beside this guest, a host atom (Ni) moved into the vacancy, so the guest doesn't make this hop."}, {"member": "Si", "note": "Beside this guest, a host atom (Ni) moved into the vacancy, so the guest doesn't make this hop."}, {"member": "K", "note": "From both sites the guest relaxed to within 1 Å of one place, so it makes no hop between them."}, {"member": "Ti", "r²SCAN": -0.71, "PBEsol": -0.62, "RPBE": -0.64}, {"member": "V", "note": "Beside this guest, a host atom (Ni) moved into the vacancy, so the guest doesn't make this hop."}, {"member": "Cr"}, {"member": "Mn"}, {"member": "Fe"}, {"member": "Co"}, {"member": "Ni", "note": "Beside this guest, a host atom (Ni) moved into the vacancy, so the guest doesn't make this hop."}, {"member": "Cu", "note": "Beside this guest, a host atom (Ni) moved into the vacancy, so the guest doesn't make this hop."}, {"member": "Zn", "r²SCAN": -0.87, "PBEsol": -0.76, "RPBE": -0.88}, {"member": "Ga", "note": "The guest hardly rests at its start, as its path rises by under 0.05 eV, on the band or in the single points."}, {"member": "Ge", "note": "The guest's places with and without the vacancy are 1.2 Å apart, so the difference between two sites might count as binding."}, {"member": "Y", "note": "From both sites the guest relaxed to within 1 Å of one place, so it makes no hop between them."}, {"member": "Zr", "note": "Its record lists a doubt.", "r²SCAN": -1.02, "PBEsol": -0.91, "RPBE": -0.87}, {"member": "Nb", "r²SCAN": -0.44, "PBEsol": -0.37, "RPBE": -0.37}, {"member": "Mo", "r²SCAN": -0.04, "PBEsol": -0.03, "RPBE": -0.04}, {"member": "Ru", "r²SCAN": -0.21, "PBEsol": -0.14, "RPBE": -0.2}, {"member": "Rh", "r²SCAN": -0.49, "PBEsol": -0.38, "RPBE": -0.47}, {"member": "Pd", "r²SCAN": -0.74, "PBEsol": -0.61, "RPBE": -0.71}, {"member": "Ag", "r²SCAN": -1.01, "PBEsol": -0.88, "RPBE": -0.98}, {"member": "In", "note": "Its record lists a doubt.", "r²SCAN": -1.48, "PBEsol": -1.34, "RPBE": -1.39}, {"member": "Sn", "r²SCAN": -1.44, "PBEsol": -1.34, "RPBE": -1.37}, {"member": "Sb", "note": "The guest's places with and without the vacancy are 1.1 Å apart, so the difference between two sites might count as binding."}, {"member": "La", "note": "From both sites the guest relaxed to within 1 Å of one place, so it makes no hop between them."}, {"member": "Hf", "r²SCAN": -0.97, "PBEsol": -0.88, "RPBE": -0.86}, {"member": "Ta", "r²SCAN": -0.43, "PBEsol": -0.37, "RPBE": -0.38}, {"member": "Re", "r²SCAN": 0.13, "PBEsol": 0.13, "RPBE": 0.12}, {"member": "Ir", "r²SCAN": -0.33, "PBEsol": -0.23, "RPBE": -0.3}, {"member": "Pt", "r²SCAN": -0.66, "PBEsol": -0.52, "RPBE": -0.61}, {"member": "Au", "r²SCAN": -0.97, "PBEsol": -0.82, "RPBE": -0.94}, {"member": "Bi", "note": "From both sites the guest relaxed to within 1 Å of one place, so it makes no hop between them."}], "agreement": {"margin": 0.05, "all methods": {"on_each_member's_sign": {"agree": 17, "disagree": 0, "too_close_to_tell": 1}, "on_each_pair's_order": {"agree": 136, "disagree": 2, "too_close_to_tell": 15}}, "PBEsol against r²SCAN": {"on_each_member's_sign": {"agree": 17, "disagree": 0, "too_close_to_tell": 1}, "on_each_pair's_order": {"agree": 140, "disagree": 0, "too_close_to_tell": 13}, "mean_difference": 0.0967, "mean_absolute_difference_as_percent_of_the_mean_size": 13.6, "mean_absolute_difference_in_changes_between_members_as_percent_of_their_mean_size": 9.2}, "RPBE against r²SCAN": {"on_each_member's_sign": {"agree": 17, "disagree": 0, "too_close_to_tell": 1}, "on_each_pair's_order": {"agree": 137, "disagree": 0, "too_close_to_tell": 16}, "mean_difference": 0.0472, "mean_absolute_difference_as_percent_of_the_mean_size": 6.9, "mean_absolute_difference_in_changes_between_members_as_percent_of_their_mean_size": 9.4}}}]}